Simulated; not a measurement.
{"formula": "SrAg2SiSe3S", "space_group": "P1", "property": "relaxed structure and formation energy", "method": {"name": "r²SCAN+rVV10", "program": "dft", "known_error": "On compounds with a large volume per atom in our tests, it missed measured formation enthalpies by 0.06 eV per atom and volumes by 1.7% on average. Its competing phases and elements may have used any of our builds. Put on one zero, their energies agreed within 0.13 meV per atom in nine of ten, but about one magnetic run in fifty ended in another state."}, "notes": ["A learned potential took the relaxation's first steps, and DFT finished it. No distortion of lower symmetry was looked for, except any that an order of spins or orbitals brings, so the crystal may be unstable against one.", "The hull is built from a list of measured and predicted phases of these elements, in the same method. Most of those were relaxed by a learned potential and then loosely by DFT, which in a few left the potential's cell as it was.", "In our tests the cohesive energies of 22 transition metals missed by 0.4 eV per atom on average, and a compound carries its elements' errors in proportion.", "A label such as Ag1 counts that element's sites, in the structure's order.", "Our list of phases has no other structure of this formula, so none was compared.", "r²SCAN+rVV10 puts Cu's and Ag's filled d levels too high, so such a compound's gap is typically 0.6 to 1.1 eV too narrow, and can close."], "caution": "Some of these results are doubtful; see the notes after them.", "values": {"formation_energy_eV_per_atom": -0.901, "energy_above_hull_meV_per_atom": 17, "cohesive_energy_eV_per_atom": 3.94, "band_gap_eV": 0.65, "gap_is_direct": false, "least_direct_gap_eV": 1.02, "density_g_per_cm3": 5.23, "volume_Å3_per_atom": 23.81, "magnetic_order": "none", "dimensions_of_bonding": 3, "is_polar": true, "nearest_neighbours_Å": {"Si–S": 2.12, "Si–Se": 2.28, "Ag–S": 2.52, "Ag–Se": 2.59, "Sr–Se": 3.2}, "neighbours": {"Ag1": "1 S at 2.52 Å, 3 Se (1 at 2.62, 1 at 2.78 and 1 at 2.80 Å) and 1 Ag at 3.01 Å [AgSSe₃, with angles of 90 to 173°]", "Ag2": "3 Se (2 at 2.59 and 1 at 2.85 Å), 1 S at 2.69 Å and 1 Ag at 3.01 Å [AgSe₃S, with angles of 91 to 164°]", "Sr": "6 Se at 3.20 to 3.34 Å and 2 S at 3.20 and 3.38 Å [SrSe₆S₂ triangular dodecahedron]", "Si": "1 S at 2.12 Å and 3 Se at 2.28 Å [SiSSe₃ tetrahedron, angles 106 to 112°]", "Se1, Se2 and Se3": "1 Si at 2.28 Å, 2 Ag at 2.59 to 2.85 Å and 2 Sr at 3.20 to 3.34 Å", "S": "1 Si at 2.12 Å, 2 Ag at 2.52 and 2.69 Å and 2 Sr at 3.20 and 3.38 Å"}, "shortest_distances_of_other_pairs_Å": {"Ag–Si": 3.67, "Ag–Sr": 3.76, "Sr–Si": 3.84}, "lowest_mixture_of_other_formulas": [{"formula": "Ag8SiSe6", "space_group": "Pmn2_1", "share_of_atoms": 0.469, "formation_energy_eV_per_atom": -0.23, "structure_is_from": "Alexandria"}, {"formula": "Sr2SiSe2S2", "space_group": "P2_1/m", "share_of_atoms": 0.438, "formation_energy_eV_per_atom": -1.746, "structure_is_by_analogy": true}, {"formula": "SiSe2", "space_group": "P2_1/c", "share_of_atoms": 0.094, "formation_energy_eV_per_atom": -0.504, "structure_is_by_analogy": true}], "energy_above_that_mixture_meV_per_atom": 17}, "structure": {"cell": {"a": 6.233, "b": 6.305, "c": 6.322, "alpha": 104, "beta": 111.96, "gamma": 112.37}, "sites": [["Ag", "1a", 0, 0, 0], ["Ag", "1a", -0.0006, 0.4004, 0.3718], ["Sr", "1a", 0.4974, 0.1866, 0.6751], ["Si", "1a", 0.511, 0.6871, 0.1769], ["Se", "1a", 0.1223, 0.3383, 0.8258], ["Se", "1a", 0.4977, 0.0355, 0.1466], ["Se", "1a", 0.5112, 0.6632, 0.5309], ["S", "1a", 0.8655, 0.7065, 0.1944]], "relaxed_in": "r²SCAN+rVV10", "before_relaxation": {"source": "a calculated one from the Open Quantum Materials Database", "space_group": "P1", "cell": {"a": 6.347, "b": 6.397, "c": 6.425, "alpha": 103.66, "beta": 111.2, "gamma": 113.25}, "sites": [["Ag", "1a", 0, 0, 0], ["Ag", "1a", 0.0041, 0.4004, 0.3767], ["Sr", "1a", 0.5083, 0.2038, 0.6907], ["Si", "1a", 0.5159, 0.6986, 0.1855], ["Se", "1a", 0.132, 0.3469, 0.8397], ["Se", "1a", 0.5046, 0.0482, 0.1608], ["Se", "1a", 0.5099, 0.6766, 0.5368], ["S", "1a", 0.8651, 0.715, 0.1992]]}}, "notes_on_the_results": {"notes": ["With a gap as narrow as this crystal's, r²SCAN+rVV10 can put the wrong valley lowest, as it does in Ge.", "Through its 3 Se and 1 S, each Ag shares edges with 4 Sr, and corners with 4 Ag (Ag–S/Se–Ag 136 to 144°) and 4 Si. Through its 6 Se and 2 S, Sr shares edges with 8 Ag and 2 Si, and corners with 8 Sr and 4 Si. Through its 3 Se and 1 S, Si shares edges with 2 Sr, and corners with 8 Ag and 4 Sr.", "The formation energy is relative to fcc Ag, fcc Sr (ferromagnetic in r²SCAN+rVV10, unlike the real metal; the moments lower that metal by about 8 meV per Sr atom), diamond Si, trigonal Se and orthorhombic S₈.", "The SiSe₂ in the mixture lies 15 meV per atom below a measured form, which is in space group Ibam (COD 2107125).", "No moments survive from a start with parallel spins.", "The band gap is indirect, from the zone-boundary point k = (−0.5, 0.5, 0.5) to Γ. The least direct gap lies at the zone-boundary point k = (−0.5, 0.5, 0.5). Here k is in the reciprocal axes of the conventional cell."]}, "run_times": {"relaxation_and_ground_state": ["The learned potential PET-MAD, first guess at the structure, which DFT may not use (8 atoms): 14 s on 4 vCPUs (AMD EPYC).", "r²SCAN+rVV10 single point (8 atoms, 4×4×4 k-mesh, spin-polarised): 31 s on 4 vCPUs (AMD EPYC).", "r²SCAN+rVV10 single point (8 atoms, 6×6×6 k-mesh): 17 s on 16 vCPUs (AMD EPYC).", "r²SCAN+rVV10 relaxation (8 atoms, 5×5×5 k-mesh, 6 steps): 23 s on 16 vCPUs (AMD EPYC).", "r²SCAN+rVV10 single point with band energies, 2 runs (8 atoms, 5×5×5 k-mesh): 9 s (bands at 30 k-points) and 24 s (bands at 373 k-points) on 16 vCPUs (AMD EPYC).", "Together these used 22 vCPU-minutes."]}}